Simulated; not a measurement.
{"formula": "LiAg2InCl6", "space_group": "R3", "property": "orbital make-up of the electronic states", "method": {"name": "r²SCAN, with Löwdin's projections of the states", "program": "our DFT code", "known_error": "In our tests on 61 crystals, our DFT code and VASP agreed within 0.05 eV on a centre and 1 point on a share nine times in ten, but another choice of orbitals often changes a share by 10 to 60% of itself, and typically moves a centre by 0.1 eV, or by 0.3 for an early metal's d and 0.7 for a metal's p."}, "notes": ["Our DFT code projects the states on free atoms' orbitals, made orthogonal by Löwdin's method, and our own script averages over energy, so counts and shares are approximate.", "A shell's centre is the mean energy of the middle 80% of its filled states, over all its element's atoms, and its marks are the means around their 10% and 90% points. Its count includes its share of the bonds, so a formally empty shell has one too.", "Energies are from the valence-band top, and states are counted down to −12 eV, or −17 for In 5s, In 5p and Cl 3p. A shell may have gaps between its marks, so its centre is a mean and needn't be a level. Weight in a distant band can pull a mark far out, and the centre too.", "The shares of the highest filled and the lowest empty state are means over any states that are degenerate with them. Those within 0.3 eV can differ, since a flatter band nearby can outweigh that state.", "These states are calculated without spin–orbit coupling, which would split In 5p.", "The remaining notes are on the crystal's structure and ground state.", "r²SCAN puts Cu's and Ag's filled d levels too high, so such a compound's gap is typically 1 to 2 eV too narrow, and can close."], "caution": "Some of these results are doubtful; see the notes after them.", "structure": {"cell": {"a": 6.699, "c": 17.528}, "sites": [["Li", "3a", 0, 0, 0], ["Ag", "3a", 0, 0, 0.2151], ["Ag", "3a", 0, 0, 0.726], ["In", "3a", 0, 0, 0.51], ["Cl", "9b", 0.0013, 0.377, 0.7642], ["Cl", "9b", 0.0154, 0.6365, 0.264]], "relaxed_in": "r²SCAN", "starting_structure": "a calculated one from the Alexandria database"}, "values": {"filled_shells": {"Ag 4d": {"electrons_per_atom": 9.9, "centre_eV": -1.46, "lower_mark_eV": -3.1, "upper_mark_eV": -0.3}, "In 5s": {"electrons_per_atom": 0.8, "centre_eV": -7.09, "lower_mark_eV": -15.2, "upper_mark_eV": -4.8}, "In 5p": {"electrons_per_atom": 1.4, "centre_eV": null, "lower_mark_eV": null, "upper_mark_eV": -2.8}, "Cl 3p": {"electrons_per_atom": 5.5, "centre_eV": -2.59, "lower_mark_eV": -4.3, "upper_mark_eV": -0.7}}, "shares_within_0.3_eV_of_the_valence_band_top_percent": {"Ag 4d": 54, "Cl 3p": 45, "the rest": 1}, "shares_within_0.3_eV_of_the_conduction_band_bottom_percent": {"In 5s": 38, "Cl 3p": 22, "the rest": 40}, "shares_of_the_highest_filled_state_percent": {"Cl 3p": 50, "Ag 4d": 50, "the rest": 1}, "shares_of_the_lowest_empty_state_percent": {"In 5s": 34, "Cl 3p": 16, "the rest": 50}}, "ground_state": {"method": "r²SCAN", "program": "our DFT code", "energy_above_hull_meV_per_atom": 13, "magnetic_order": "none"}, "notes_on_the_results": {"notes": ["Part of In 5p lies far down, among the s bands, which pull its lower mark down to −14.9 eV, and can pull its centre too, which comes out at −8.18 eV, so neither is given as a value.", "The rest of the states lies in shells that aren't named, such as most elements' outer s, or in no orbital, as between the atoms. At the conduction-band bottom it is so large that the named shells are a poor description. Most metals' empty p shells aren't projected on, so their neighbours' counts and shares take in part of that weight."]}, "run_times": {"this_property": ["Our DFT code, r²SCAN single point with density of states (10 atoms, 5×5×5 k-mesh, 10×10×10 k-mesh for the density of states): 24 s on 16 vCPUs (Intel Xeon)."]}}